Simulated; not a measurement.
{"fragment": "CH3C(CH2)N", "formula": "C3H5N", "covered_by": "Si*, 18 in the cell, or 16.1 a nm²", "face": "CoSi₂(111)", "about": "Part of a network of reactions for the thermal atomic layer deposition of CoSi2 on itself. The slab was cut from the crystal at rev-vdW-DF2's lattice (a = 5.349 Å), and is 10.7 Å thick, with its lowest 50% of atoms held and Si outermost. In rev-vdW-DF2 it had the lowest surface energy of 18 endings of 9 low-index faces that aren't polar, each in its smallest cell, at chemical potentials midway between those of the film's equilibria with its two neighbouring solids. In rev-vdW-DF2's tests of this slab with Cl, CO and an adatom, a finer k-mesh than the energies' moved an energy of adsorption by up to 0.02 eV (1.6%), a wider cell (where the site was the same) by 0.01 eV (1.2%), and more held layers by 0.09 eV (7.5%), where the percentages are of those energies' mean size.", "method": "Plane-wave PAW DFT in our DFT code. rev-vdW-DF2 made the structures and vibrations, from starts that learned potentials proposed, and r²SCAN+rVV10, optB88-vdW and RPBE are single points on those structures. optB88-vdW is close kin to rev-vdW-DF2, so their agreement shows little. RPBE has no dispersion, so it binds large fragments too weakly, to the slab and to each other. A star marks what is adsorbed. Energies are electronic, with no zero-point energy unless they say so. PET-MAD ran with D3 dispersion. The slab is Co36Si72, with its lowest 54 atoms held, in a cell of 1.12 nm² by 30 Å, with a dipole correction. Its k-mesh is 2×2 shifted for structures and 3×3 shifted for energies, which are extrapolated from a Gaussian smearing of 0.2 eV. Each energy had a search for lower electronic states. rev-vdW-DF2's also tested for a magnet, and the other methods have spin only where it found one. In a bond or a structure the slab's atoms are marked (s) and the layer's (l), and z is from the slab's highest atom under the layer alone. Atoms count as bonded within 1.22 times the sum of their covalent radii plus 0.1 Å, and hollows of different stacking aren't told apart. Wavenumbers are with the slab held still, so by the reduced mass the stretch of a bond to one of its atoms is too low, by up to about half where that atom is much the lighter. The layer is held still too, so the stretch of a heavy atom's bond to one of its light atoms can be several times too low. The layer serves as the surface. Its atoms stay near their places in the lowest arrangement found in which all touch the slab, and none of the slab's moves by over about 1.8 Å. Each energy is taken against that layer alone. Whatever the equation names is added to the whole layer. Whether such a layer would form, or last at a process's temperature, isn't tested here.", "the_layer_alone_in_rev-vdW-DF2": {"copies_by_their_bonds": {"Si to 1 Si": 9, "Si to 1 Co and 3 Si": 9}, "contacts_of_bonding_length_between_copies": {"Si–Si": 27}}, "known_errors": ["Against 9 binding energies of H, O and small molecules on Ru, Rh and Ir, derived from measurements, the mean absolute error was 0.33 eV (29% of the mean size) in rev-vdW-DF2, 0.49 (43%) in r²SCAN+rVV10, 0.33 (29%) in optB88-vdW and 0.29 (25%) in RPBE. In rev-vdW-DF2, all of them were too strong. RPBE's error is mostly that of NH₃ and two alkanes, which it binds too weakly or not at all. In rev-vdW-DF2, 7 differences between them of over 0.2 eV (0.61 on average) were 25% off, and 100% had the right sign. So rev-vdW-DF2 missed our pass mark (0.2 eV and 25%, with differences under 50% off and 85% right in sign). Trends between faces are barely tested. No measured case had a halogen, a precursor or a large ligand, or was on Mo or a compound.", "That check is of clean faces. Among spectators only two values were checked, water's binding among O on Ru and CO's barrier to burning among O on Rh (with 0.44 of a layer, against the measured 0.5), and the mean absolute error was 0.18 eV (20% of the mean size) in rev-vdW-DF2, 0.33 (37%) in r²SCAN+rVV10, 0.18 (21%) in optB88-vdW and 0.27 (30%) in RPBE. These are too few for a pass.", "A lower arrangement may exist. A fragment that is no step's reactant has seldom had such a start.", "Of 161 random states and tops on covered faces, a search twice as long from another seed found one lower by over 0.1 eV for 29 (18%), by 1.12 eV at most, and only a higher one for 25. It found one for 1 of the 2 that had none.", "In 14 random cases with no spin in the narrower cells, VASP's r²SCAN+rVV10 gave the saddles' heights over their two ends within 0.008 eV of this program's on average (1.0% of their mean size), and 0.04 eV at worst."], "search": "The learned potential PET-MAD relaxed 112 starts, and then 64 changes to the lowest. Another learned potential relaxed the lowest again, with more starts. DFT relaxed 4 of the proposed structures.", "reaction": "3 CH4(g) + NH3(g) → CH3C(CH2)N* + 5 H2(g)", "its_energy_eV": {"covered": {"rev-vdW-DF2": 2.55, "r²SCAN+rVV10": 2.78, "optB88-vdW": 2.41, "RPBE": 3.61, "range": "1.20 eV, 42% of their mean size (0.37 eV without RPBE)", "signs": "agree"}, "clean": {"rev-vdW-DF2": 2.15, "r²SCAN+rVV10": 2.35, "optB88-vdW": 2.1, "RPBE": 3.43}}, "rise_from_the_clean_face_eV": {"rev-vdW-DF2": 0.4, "r²SCAN+rVV10": 0.43, "optB88-vdW": 0.31, "RPBE": 0.18, "range": "0.25 eV, 76% of their mean size (0.12 eV without RPBE)", "signs": "agree"}, "in_rev-vdW-DF2": {"bonded": "C to 1 Si; N to 1 Si", "bonded_on_the_clean_face": "C to 1 Si; N to 1 Co and 1 Si", "bonds_to_the_slab_Å": {"C1–Si(l)": [1.92], "N9–Si(l)": [1.72]}, "own_bonds_Å": {"C1–H2": 1.11, "C1–H3": 1.1, "C1–C4": 1.54, "C4–C5": 1.51, "C5–H6": 1.1, "C5–H7": 1.1, "C5–H8": 1.09, "C4–N9": 1.28}, "bader_charge_e": -1.36, "bader_charges_e": {"C1": -0.66, "H2": 0.05, "H3": 0.03, "C4": 0.73, "C5": 0.01, "H6": 0.03, "H7": 0.02, "H8": 0.04, "N9": -1.6}, "work_function_eV": {"the_layer_alone": 5.13, "with_it": 4.45}, "structure_Å": "C1 0.00 0.00 4.39; H2 -0.98 -0.46 4.63; H3 0.07 0.90 5.02; C4 1.07 -1.00 4.84; C5 1.54 -0.77 6.26; H6 2.05 0.20 6.32; H7 0.68 -0.72 6.94; H8 2.22 -1.57 6.57; N9 1.55 -2.00 4.19; Si(l) -0.13 0.51 2.55; Si(l) 1.63 -2.54 2.56"}, "run_times": ["a search for a fragment's layers with the learned potential PET-MAD (134 atoms): 4,875 s on 16 vCPUs (AMD EPYC).", "anneals by molecular dynamics, and relaxations with a learned potential, and not DFT (126 atoms): 145 s on one shared H100.", "relaxations with a learned potential, and not DFT, 2 runs (126 to 135 atoms): 2 to 35 s each on one shared H100.", "rev-vdW-DF2 relaxation of a slab in our DFT code, 7 runs (126 to 135 atoms): 55 to 384 s each on 16 vCPUs (AMD EPYC, Intel Xeon).", "rev-vdW-DF2 single point on a slab in our DFT code, with a search for lower electronic states, 4 runs (126 to 135 atoms): 33 to 675 s each on 16 vCPUs (AMD EPYC).", "a search for a fragment's poses with the learned potential PET-MAD (135 atoms): 927 s on 16 vCPUs (Intel Xeon).", "r²SCAN+rVV10 single point on a slab in our DFT code, with a search for lower electronic states, 2 runs (126 to 135 atoms): 220 to 229 s each on 16 vCPUs (AMD EPYC).", "optB88-vdW single point on a slab in our DFT code, with a search for lower electronic states, 2 runs (126 to 135 atoms): 64 to 139 s each on 16 vCPUs (AMD EPYC).", "RPBE single point on a slab in our DFT code, with a search for lower electronic states, 2 runs (126 to 135 atoms): 60 to 73 s each on 16 vCPUs (AMD EPYC).", "rev-vdW-DF2 force constants of an adsorbate by finite differences in our DFT code, 2 runs (135 atoms): 845 to 1,262 s each on 16 vCPUs (Intel Xeon)."]}